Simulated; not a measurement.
{"formula": "K2SbF5", "space_group": "Cmcm", "property": "surface energy and band edges", "of": {"face": "(1 0 1)", "termination": "F, with F at 1.95 Å beneath it as cut"}, "method": {"name": "r²SCAN on a slab", "program": "dft"}, "notes": ["The cut isn't flat, but goes round some atoms.", "The cut breaks 33.3 K–F (2.59 to 3.28 Å) bonds per nm², for the two new faces together.", "The slab is bare and stoichiometric. A learned potential (PET-OMat) chose its cut and starting positions, from which r²SCAN relaxed it, with its middle held.", "The values leave out spin–orbit coupling.", "The remaining notes are on the crystal's structure and ground state.", "The gap of a halide in r²SCAN is typically 25 to 35% too narrow, by our tests."], "caution": "Some of these results are doubtful; see the notes after them.", "values": {"surface_energy_J_per_m2": null, "ionisation_energy_eV": null, "electron_affinity_eV": null}, "structure": {"cell": {"a": 6.225, "b": 13.275, "c": 6.55}, "sites": [["K", "4c", 0, 0.0612, 0.25], ["K", "4c", 0, 0.7441, 0.25], ["Sb", "4c", 0, 0.411, 0.25], ["F", "4c", 0, 0.2635, 0.25], ["F", "16h", 0.238, 0.381, 0.0337]], "relaxed_in": "r²SCAN", "starting_structure": "a measured one from the Crystallography Open Database", "slab": {"atoms": 80, "thickness_A": 11.3, "surface_cell": {"a": 9.04, "b": 13.27, "gamma": 90.0}}}, "ground_state": {"method": "r²SCAN", "program": "dft", "energy_above_hull_meV_per_atom": 0, "magnetic_order": "none"}, "notes_on_the_results": {"notes": ["More than 3.5 Å below the face, neighbouring atoms move 0.5 Å against each other as the slab relaxes, so it may no longer be a piece of this crystal. So its figures are unreliable, and none is given as a value."], "on_the_method": {"known_error": "None applies, since it gives no value."}}, "run_times": {"this_property": ["The learned potential PET-OMat, first guess at the structure, which DFT may not use (16 atoms): 12 s on 4 vCPUs (AMD EPYC).", "The learned potential PET-OMat, screening and relaxations of candidate slabs, 4 runs (at most 128 atoms): from 94 s (1 face) to 9.6 min (13 faces) on 16 vCPUs (Intel Xeon), summing to 17 min.", "r²SCAN relaxation in a fixed cell, 8 runs (cell with vacuum): from 14 s (32 atoms, 9 k-points, 8 steps) to 1.7 min (128 atoms, 4 k-points, 9 steps) on 16 vCPUs (AMD EPYC), summing to 5.8 min.", "r²SCAN single point, 8 runs (cell with vacuum): from 14 s (32 atoms, 16 k-points) to 89 s (128 atoms, 6 k-points) on 16 vCPUs (AMD EPYC), summing to 4.5 min.", "r²SCAN single point, 5 runs: from 11 s (16 atoms, 4×4×4 k-mesh) to 24 s (16 atoms, 66 k-points) on 4 vCPUs (AMD EPYC), summing to 83 s.", "r²SCAN single point with band energies, 3 runs (cell with vacuum): from 19 s (48 atoms, 16 k-points, bands at 13 k-points) to 2.3 min (128 atoms, 6 k-points, bands at 12 k-points) on 16 vCPUs (AMD EPYC), summing to 3.5 min.", "r²SCAN single point with band energies, 2 runs (16 atoms, bands at 1 k-point): 7 s (3×3×3 k-mesh) and 8 s (36 k-points) on 4 vCPUs (AMD EPYC).", "HSE06 single point with band energies (16 atoms, 3×3×3 k-mesh, bands at 5 k-points): 17 s on 16 vCPUs (AMD EPYC).", "HSE06 single point, 2 runs (4 k-points, cell with vacuum): 29 s (32 atoms) and 59 s (48 atoms) on 16 vCPUs.", "Together these used 8.7 vCPU-hours.", "These runs were for 5 cuts of its faces together."]}}